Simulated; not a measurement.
{"formula": "CsEuZnTe3", "space_group": "Cmcm", "property": "Mössbauer parameters", "of": {"nucleus": "151Eu"}, "method": {"name": "r²SCAN+rVV10", "program": "dft", "known_error": "In our tests its isomer shifts missed 26 measured ones by 1.3 mm/s on average, of a range of 14."}, "notes": ["The parameters are for atoms at rest. Velocities are for the γ ray of 21.54 keV. The coupling is eQVzz, for the ground level's tabulated quadrupole moment Q of +903 mb (Stone, IAEA, INDC(NDS)-0833, 2021).", "The isomer shift is against EuF₃, from the density at the nucleus by a straight line that is fitted to the measured shifts of 26 sites. It spreads the shifts of Eu(II) about half as widely again as they are measured. For Eu(III) it has held only in oxides and a fluoride. Beside Cl and Br, r²SCAN left that ion partly divalent, and its shift 4 mm/s too low. We haven't compared this nucleus's calculated couplings with measured ones.", "Spin–orbit coupling is left out, which can move the gradients at and beside Eu and Te. In our tests it moved some heavy elements' by next to nothing, and Bi's in Bi₂Se₃ by over half.", "The gradients are those of the magnetic state, whose order, uneven filling of the orbitals or slight distortion can give a site a gradient or an asymmetry that the structure's symmetry forbids.", "In a metal, Eu that is really trivalent or of intermediate valence can come out too nearly divalent, with a shift that is several mm/s too low.", "The remaining notes are on the crystal's structure and ground state.", "r²SCAN puts Eu's filled 4f levels too high, which narrows the gap of a compound of divalent Eu or closes it, and its volume can be 5% too small."], "caution": "Some of these results are doubtful; see the notes after them.", "structure": {"cell": {"a": 4.444, "b": 16.585, "c": 11.994}, "sites": [["Cs", "4c", 0, 0.2601, 0.25], ["Eu", "4a", 0, 0, 0], ["Zn", "4c", 0, 0.5433, 0.25], ["Te", "4c", 0, 0.9456, 0.25], ["Te", "8f", 0, 0.3727, 0.5629]], "relaxed_in": "r²SCAN+rVV10", "starting_structure": "a calculated one, made by putting other elements into a structure from the Materials Project or the Crystallography Open Database and relaxing it with the learned potential PET-OMat"}, "values": {"sites": {"Eu": {"isomer_shift_mm_per_s": -5.6, "quadrupole_coupling_mm_per_s": -0.68}}}, "ground_state": {"method": "r²SCAN+rVV10", "program": "dft", "energy_above_hull_meV_per_atom": 33, "magnetic_order": "antiferromagnetic", "kind_of_order_is_decided_in_this_method": false}, "notes_on_the_results": {"notes": ["At Eu, a coarser mesh of k-points changes the quadrupole coupling by 0.19 mm/s.", "So its gradient, in 10²¹ V/m², isn't given as a value: Vzz = −0.54 towards a neighbouring Te and η = 0.21.", "No hyperfine field is given, since in our tests at Eu and Gd its contact part was 3 to 8 times the whole measured field.", "The remaining notes are on the crystal's structure and ground state.", "The magnetic order is undecided, since the lowest states are too close to rank with confidence.", "r²SCAN+rVV10 can choose the wrong magnetic order in a metal."]}, "run_times": {"this_property": ["r²SCAN+rVV10 single point with electric field gradients, 2 runs (24 atoms, spin-polarised): 2.6 min (96 k-points) and 5.7 min (216 k-points) on 16 vCPUs (Intel Xeon)."]}}